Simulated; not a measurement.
{"title": "On amorphous HfF₄, one Hf atom takes 4 Cl in exchange for the surface's halide", "sort": "ligand exchange", "process": "A model of a step in thermal atomic layer etching. Materials and reagents are varied systematically, so this pair needn't be a known or workable etch.", "surface": "amorphous HfF₄. The reacting atom is one of the top Hf atoms, chosen for its low coordination. It starts with 6 F as neighbours, of which 2 F are terminal.", "notation": "Each energy is that of its equation's right side less the left, so it's negative where energy is released. What isn't in square brackets is a gas.", "series": [{"series": "On fluorides and fluorinated surfaces, a metal atom takes 4 Cl in exchange for the surface's halide", "what_changes": "the surface", "here": "amorphous HfF₄"}, {"series": "On surfaces of HfF₄, a metal atom takes 4 Cl in exchange for the surface's halide", "what_changes": "the face or the site", "here": "amorphous HfF₄"}, {"series": "On amorphous HfF₄, one Hf atom takes 4 of an anionic ligand in exchange for the surface's halide", "what_changes": "the ligand", "here": "Cl"}, {"series": "On amorphous HfF₄, one Hf atom takes one Cl after another", "what_changes": "their number", "here": 4}, {"series": "On fluorides and fluorinated surfaces, a metal atom takes as many Cl as its valence", "what_changes": "the surface", "here": "amorphous HfF₄"}], "method": {"slab": "The slab is the lowest of 16 melts that were quenched within about 25 ps by the learned potential PET-MAD with D3(BJ). Both its sides were relaxed in r²SCAN+rVV10 before its lowest atoms were held. For this record DFT relaxed all but the 41 held atoms of the slab's 105 (Hf₂₁F₈₄), in a periodic cell of 11.80 by 11.80 Å at 90° (1.39 nm²) that is 30 Å high.", "dft": "Plane-wave PAW DFT in our DFT code, with a cutoff of 570 eV (around which the plane waves fade out), the Γ point alone, Gaussian smearing of 0.02 eV and a dipole correction. Each gas is one molecule in a box, at the same cutoff. Structures were converged on r²SCAN+rVV10's own forces, to 0.03 eV/Å unless a doubt says otherwise, by our optimiser, in which a learned potential only chooses the next point. Each energy is then a single point with a search for lower electronic states, magnetic ones included. The values in HSE06-D3(BJ), rev-vdW-DF2, RPBE and ωB97M-V are such single points on r²SCAN+rVV10's structures, and not those methods' own minima or saddles. RPBE has no dispersion term, so can put a state that dispersion binds, as it does a large adsorbed molecule, far too high.", "search": "Each changed surface was searched with the potential PET-MAD-S 1.6, learned from r²SCAN without spin, with D3(BJ) added, in 432 to 480 relaxations from random starts, short hot dynamics, ligands placed anew and hops of anions. Only forms in which every ligand is whole and bonded to the reacting atom, and no other metal atom has moved by over 1.6 Å, were counted. Those counts include a deeper search, from new starts and with more moves of anions, for the surface with 3 Cl on its Hf atom and 3 F fewer, the surface with 4 Cl on its Hf atom and 4 F fewer and the surface without its Hf atom and 4 F. Molecules' shapes and spins were searched with the learned potential OrbMol-v2. DFT relaxed the lowest one or few of each, and its own lowest is given. A lower form may exist."}, "known_errors": ["This sort missed our check against the temperatures at which chlorosilanes and TiCl₄ begin to etch fluoride powders, which tests only an order. Over 17 cases, the energy of an atom's whole removal from one flat face in r²SCAN+rVV10 put 28 of 38 like pairs (74%) in the measured order, where the mark was 75% and chance gives 50%. Those cases rest on seven slabs, and no other ligand or sort of surface was tested.", "A search with twice the effort and another seed led DFT to a form of one of the changed surfaces over 0.1 eV lower in 11 of 46 repeated cases (by up to 1.33 eV). Those repeats were made without any deeper search. On halides, slabs with 1.5 to 2.1 times the atoms changed 12 cases' energies by 0.076 eV on average (2.1% of their mean size), and by at most 0.22. VASP, on the same structures and where it found the same total moments, changed 26 cases' energies by 0.035 eV on average (1.3% of their mean size), and by at most 0.18. A finer k-mesh changed 24 cases' energies by 0.007 eV on average (0.2% of their mean size), and by at most 0.08.", "With two or more ligands on the atom, one search alone can miss a far lower form. ", "Molecules and crystals passed our check of the changes between like cases, against measured or tabulated enthalpies, which include the vibrations that these energies lack. r²SCAN+rVV10's mean errors, with their shares of the enthalpies' mean size, were 0.17 eV (5%) for 19 sublimations of halides, 0.10 eV (9%) for 13 gaseous dimers and adducts, 0.31 eV (33%) for 9 gas reactions that each exchange two to four F for Cl (half of it from InF₃ alone) and 0.33 eV (35%) for 4 reactions that form gaseous acetylacetonates. In the first two groups its values mostly lie above the enthalpies. On r²SCAN+rVV10's structures the four shares were 4, 8, 50 and 52% in HSE06-D3(BJ); 11, 10, 39 and 46% in rev-vdW-DF2; 43, 42, 41 and 53% in RPBE; 4, 5, 35 and 24% in ωB97M-V.", "Energies are electronic ones, extrapolated to no smearing, with no zero-point, thermal or entropy terms and no spin–orbit coupling. They hold for this slab and coverage, and the slab's size wasn't varied for this case.", "These are differences between minima. No barrier was calculated, nor any decomposition of the ligands, and each gas is the one written molecule, though some would condense or form larger ones."], "doubts": ["An amorphous surface has many unlike sites, and this is one site of one small model."], "values": [{"quantity": "energy to take up the last ligand from its acid", "definition": "[the surface with 3 Cl on its Hf atom and 3 F fewer] + HCl → [the surface with 4 Cl on its Hf atom and 4 F fewer] + HF", "eV": {"r²SCAN+rVV10": 0.81, "HSE06-D3(BJ)": 0.69, "rev-vdW-DF2": 0.73, "RPBE": 0.88, "ωB97M-V": 0.78}, "agreement": "The 4 methods with dispersion agree on the sign, and span 0.12 eV, or 15% of r²SCAN+rVV10's value. RPBE, without dispersion, has the same sign as r²SCAN+rVV10."}, {"quantity": "energy for the atom to leave with its ligands", "definition": "[the surface with 4 Cl on its Hf atom and 4 F fewer] → [the surface without its Hf atom and 4 F] + HfCl₄", "eV": {"r²SCAN+rVV10": 2.08, "HSE06-D3(BJ)": 1.97, "rev-vdW-DF2": 1.45, "ωB97M-V": 2.2}}, {"quantity": "energy for the atom to leave as its plain halide", "definition": "[the starting surface] → [the surface without its Hf atom and 4 F] + HfF₄", "eV": {"r²SCAN+rVV10": 3.0, "HSE06-D3(BJ)": 2.72, "rev-vdW-DF2": 2.23, "ωB97M-V": 3.05}}, {"quantity": "energy of the whole removal from this site", "definition": "[the starting surface] + 4 HCl → [the surface without its Hf atom and 4 F] + HfCl₄ + 4 HF", "eV": {"r²SCAN+rVV10": 3.76, "HSE06-D3(BJ)": 3.22, "rev-vdW-DF2": 3.06, "RPBE": 1.61, "ωB97M-V": 3.81}, "agreement": "The 4 methods with dispersion agree on the sign, and span 0.75 eV, or 20% of r²SCAN+rVV10's value. RPBE, without dispersion, has the same sign as r²SCAN+rVV10."}, {"quantity": "energy to take up the last ligand from another reagent", "definition": "[the surface with 3 Cl on its Hf atom and 3 F fewer] + SiCl₄ → [the surface with 4 Cl on its Hf atom and 4 F fewer] + SiFCl₃", "eV": {"r²SCAN+rVV10": 0.26, "HSE06-D3(BJ)": 0.26, "rev-vdW-DF2": 0.25, "RPBE": 0.42, "ωB97M-V": 0.26}, "agreement": "The 4 methods with dispersion agree on the sign, and span 0.01 eV, or 4% of r²SCAN+rVV10's value. RPBE, without dispersion, has the same sign as r²SCAN+rVV10."}, {"quantity": "energy of the whole removal from this site by that reagent", "definition": "[the starting surface] + 4 SiCl₄ → [the surface without its Hf atom and 4 F] + HfCl₄ + 4 SiFCl₃", "eV": {"r²SCAN+rVV10": 1.59, "HSE06-D3(BJ)": 1.48, "rev-vdW-DF2": 1.15, "ωB97M-V": 1.72}}], "notes": ["In the search for the surface with 3 Cl on its Hf atom and 3 F fewer, the learned potential met a form 0.19 eV below its own lowest, in which a ligand was no longer bonded to the reacting atom, and which DFT didn't calculate. That form was passed over, so the state may be metastable.", "In the search for the surface with 4 Cl on its Hf atom and 4 F fewer, the learned potential met a form 0.56 eV below its own lowest, in which a ligand was no longer bonded to the reacting atom, and which DFT didn't calculate. That form was passed over, so the state may be metastable."], "states": {"about": "All of these are r²SCAN+rVV10's, unless a key names another method. An atom's number is its place in the cell, and a bonded neighbour is any atom within about 1.3 times the sum of the covalent radii. A slab's gap and edges are those of the whole thin slab at its k-points, surface states and underside included, so they aren't the material's own. Where a molecule has no bound empty level, its LUMO is a state of its box. The dipole is the whole cell's, and is positive where its positive end is on top. Numbers differ from state to state. Positions are those of the reacting atom, its ligands and their bonded neighbours, or of the atoms around a vacancy, with the vacuum along +z.", "each": [{"state": "the starting surface", "formula": "Hf₂₁F₈₄", "bonded_neighbours_Å": {"Hf101": "F58 1.88, F29 1.88, F81 2.06, F43 2.08, F40 2.08, F64 2.14"}, "bonds_that_tie_it_to_the_surface_Å": {"Hf101": [2.06, 2.08, 2.08, 2.14]}, "bader_charges_e": {"Hf101": 2.89}, "gap_eV": {"r²SCAN+rVV10": 6.51, "HSE06-D3(BJ)": 8.09}, "band_edges_from_the_vacuum_eV": {"r²SCAN+rVV10": {"highest_filled": -10.42, "lowest_empty": -3.9}, "HSE06-D3(BJ)": {"highest_filled": -11.54, "lowest_empty": -3.45}}, "dipole_e_Å": 0.31, "positions_Å": "F29 11.54 6.23 16.30; F40 10.16 8.56 15.70; F43 10.86 7.35 13.63; F58 8.60 5.91 16.45; F64 8.46 6.97 13.86; F81 10.44 4.86 14.20; Hf101 9.96 6.53 15.32"}, {"state": "the surface with 3 Cl on its Hf atom and 3 F fewer", "formula": "Hf₂₁Cl₃F₈₁", "other_starts_relaxed_by_dft_lie_higher_by_eV": [0.3, 0.36, 0.45], "bonded_neighbours_Å": {"Hf98": "F29 2.04, F40 2.10, F62 2.13, Cl103 2.31, Cl105 2.33, Cl104 2.51"}, "bonds_that_tie_it_to_the_surface_Å": {"Hf98": [2.04, 2.1, 2.13]}, "ligands'_bonds_to_metal_atoms_Å": ["Cl: Cl103–Hf98 2.31", "Cl: Cl104–Hf87 2.60, Cl104–Hf98 2.51", "Cl: Cl105–Hf98 2.33"], "rise_from_its_starting_place_Å": 0.06, "bader_charges_e": {"Hf98": 2.65, "Cl103": -0.58, "Cl104": -0.65, "Cl105": -0.6, "sum over the ligands": -1.82}, "gap_eV": {"r²SCAN+rVV10": 4.99, "HSE06-D3(BJ)": 6.06}, "dipole_e_Å": 0.33}, {"state": "the surface with 4 Cl on its Hf atom and 4 F fewer", "formula": "Hf₂₁Cl₄F₈₀", "other_starts_relaxed_by_dft_lie_higher_by_eV": [0.27, 0.27, 0.28], "bonded_neighbours_Å": {"Hf97": "F61 2.12, F39 2.18, Cl102 2.29, Cl104 2.33, Cl105 2.48, Cl103 2.50"}, "bonds_that_tie_it_to_the_surface_Å": {"Hf97": [2.12, 2.18]}, "ligands'_bonds_to_metal_atoms_Å": ["Cl: Cl102–Hf97 2.29", "Cl: Cl103–Hf86 2.62, Cl103–Hf97 2.50", "Cl: Cl104–Hf97 2.33", "Cl: Cl105–Hf85 2.69, Cl105–Hf97 2.48"], "rise_from_its_starting_place_Å": 0.35, "bader_charges_e": {"Hf97": 2.57, "Cl102": -0.56, "Cl103": -0.64, "Cl104": -0.6, "Cl105": -0.64, "sum over the ligands": -2.43}, "gap_eV": {"r²SCAN+rVV10": 4.62, "HSE06-D3(BJ)": 5.72}, "band_edges_from_the_vacuum_eV": {"r²SCAN+rVV10": {"highest_filled": -8.76, "lowest_empty": -4.14}, "HSE06-D3(BJ)": {"highest_filled": -9.41, "lowest_empty": -3.69}}, "dipole_e_Å": 0.23, "positions_Å": "F39 10.85 7.91 14.17; F61 8.52 7.03 13.88; Hf85 11.34 3.99 12.48; Hf86 11.47 9.98 14.83; Hf97 9.66 6.84 15.66; Cl102 7.97 6.20 17.07; Cl103 9.45 9.24 16.34; Cl104 11.63 6.70 16.91; Cl105 10.14 4.57 14.81"}, {"state": "HCl", "formula": "HCl", "bonded_neighbours_Å": {"H1": "Cl2 1.28"}, "bader_charges_e": {"H1": 0.29, "Cl2": -0.29}}, {"state": "HF", "formula": "HF", "bonded_neighbours_Å": {"H1": "F2 0.92"}, "bader_charges_e": {"H1": 0.72, "F2": -0.72}}, {"state": "the surface without its Hf atom and 4 F", "formula": "Hf₂₀F₈₀", "other_starts_relaxed_by_dft_lie_higher_by_eV": [0.06, 0.06, 0.12, 0.28], "bonded_neighbours_Å": {"F39": "Hf86 2.06, Hf93 2.19", "F60": "Hf91 1.89", "Hf86": "F40 1.87, F39 2.06, F75 2.07, F38 2.09, F29 2.10, F41 2.11, F4 2.19", "Hf85": "F17 2.03, F23 2.03, F69 2.04, F49 2.05, F10 2.07, F77 2.08, F63 2.14", "Hf91": "F60 1.89, F30 1.95, F72 2.06, F28 2.10, F66 2.12, F59 2.15, F26 2.18", "F54": "Hf88 1.89", "F77": "Hf85 2.08, Hf99 2.17", "Hf88": "F34 1.89, F54 1.89, F79 2.11, F19 2.13, F64 2.19, F72 2.19, F8 2.30"}, "gap_eV": {"r²SCAN+rVV10": 6.17, "HSE06-D3(BJ)": 7.77}, "dipole_e_Å": 0.2, "positions_Å": "F39 10.83 -3.71 14.05; F54 17.35 -6.09 15.37; F60 8.37 -4.95 13.74; F77 12.93 -8.37 13.70; Hf85 11.38 -7.84 12.42; Hf86 11.46 -1.85 14.67; Hf88 15.67 -5.58 14.66; Hf91 7.07 -4.49 12.45"}, {"state": "HfCl₄", "formula": "HfCl₄", "bonded_neighbours_Å": {"Hf1": "Cl5 2.30, Cl4 2.30, Cl2 2.30, Cl3 2.30"}, "bader_charges_e": {"Hf1": 2.39, "Cl2": -0.6, "Cl3": -0.6, "Cl4": -0.6, "Cl5": -0.6}, "homo_lumo_gap_eV": {"r²SCAN+rVV10": 5.88, "HSE06-D3(BJ)": 6.82}, "positions_Å": "Hf1 7.74 7.34 7.63; Cl2 6.15 6.39 6.27; Cl3 7.35 9.60 7.80; Cl4 7.63 6.39 9.72; Cl5 9.83 6.98 6.74"}, {"state": "HfF₄", "formula": "HfF₄", "bonded_neighbours_Å": {"Hf1": "F5 1.89, F2 1.89, F4 1.89, F3 1.89"}, "bader_charges_e": {"Hf1": 2.78, "F5": -0.69}}, {"state": "SiCl₄", "formula": "SiCl₄", "bonded_neighbours_Å": {"Si1": "Cl3 2.02, Cl2 2.02, Cl5 2.02, Cl4 2.02"}, "bader_charges_e": {"Si1": 3.03, "Cl5": -0.76}}, {"state": "SiFCl₃", "formula": "SiCl₃F", "bonded_neighbours_Å": {"Si1": "F2 1.57, Cl3 2.01, Cl4 2.01, Cl5 2.01"}, "bader_charges_e": {"Si1": 3.14, "F2": -0.86, "Cl5": -0.76}}]}, "run_times": ["r²SCAN+rVV10 relaxation in our DFT code, with the learned potential PET-MAD choosing the steps, 19 runs (100 to 105 atoms): 50 to 154 s each on 16 vCPUs (AMD EPYC, Intel Xeon).", "r²SCAN+rVV10 single point in our DFT code, with a search for lower electronic states, 19 runs (100 to 105 atoms): 89 to 973 s each on 16 vCPUs (AMD EPYC, Intel Xeon).", "search for low forms with the learned potential PET-MAD and D3(BJ), 11 runs (100 to 105 atoms): 1,196 to 3,853 s each on 16 vCPUs (AMD EPYC, Intel Xeon).", "search for low forms with the learned potential PET-MAD and D3(BJ) (105 atoms): 1,984 s on 32 vCPUs (AMD EPYC).", "rev-vdW-DF2 single point in our DFT code, with a search for lower electronic states, 5 runs (100 to 105 atoms): 50 to 181 s each on 16 vCPUs (AMD EPYC, AMD EPYC 9755, Intel Xeon).", "RPBE single point in our DFT code, with a search for lower electronic states, 5 runs (100 to 105 atoms): 32 to 88 s each on 16 vCPUs (AMD EPYC, Intel Xeon).", "HSE06-D3(BJ) single point in our DFT code, with a search for lower electronic states (105 atoms): 20 s on one H200.", "ωB97M-V single point in our DFT code, with a search for lower electronic states (105 atoms): 47 s on one H200.", "HSE06-D3(BJ) single point in our DFT code, with a search for lower electronic states, 4 runs (100 to 105 atoms): 563 to 877 s each on 16 vCPUs (Intel Xeon).", "ωB97M-V single point in our DFT code, with a search for lower electronic states, 4 runs (100 to 105 atoms): 2,239 to 3,282 s each on 16 vCPUs (AMD EPYC, Intel Xeon).", "search for a molecule's low forms with the learned potential OrbMol-v2, 6 runs (2 to 5 atoms): 9 to 18 s each on 8 vCPUs (AMD EPYC, Intel Xeon).", "r²SCAN+rVV10 relaxation of a molecule in our DFT code, with the learned potential OrbMol-v2 choosing the steps, 6 runs (2 to 5 atoms): 12 to 21 s each on 16 vCPUs (AMD EPYC).", "r²SCAN+rVV10 single point of a molecule in our DFT code, with a search for lower electronic states, 6 runs (2 to 5 atoms): 31 to 57 s each on 8 vCPUs (AMD EPYC).", "rev-vdW-DF2 single point of a molecule in our DFT code, with a search for lower electronic states, 6 runs (2 to 5 atoms): 18 to 26 s each on 8 vCPUs (AMD EPYC).", "RPBE single point of a molecule in our DFT code, with a search for lower electronic states, 6 runs (2 to 5 atoms): 9 to 12 s each on 8 vCPUs (AMD EPYC).", "HSE06-D3(BJ) single point of a molecule in our DFT code, with a search for lower electronic states, 4 runs (2 to 5 atoms): 17 to 28 s each on 8 vCPUs (AMD EPYC).", "ωB97M-V single point of a molecule in our DFT code, with a search for lower electronic states, 4 runs (2 to 5 atoms): 60 to 99 s each on 8 vCPUs (AMD EPYC).", "HSE06-D3(BJ) single point of a molecule in our DFT code, with a search for lower electronic states (5 atoms): 12 s on one H100.", "ωB97M-V single point of a molecule in our DFT code, with a search for lower electronic states (5 atoms): 16 s on one H200.", "HSE06-D3(BJ) single point of a molecule in our DFT code, with a search for lower electronic states (5 atoms): 11 s on one H200.", "ωB97M-V single point of a molecule in our DFT code, with a search for lower electronic states (5 atoms): 17 s on one H100."]}